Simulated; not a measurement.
{"formula": "Rb3InNp2S6", "space_group": "C2/m", "property": "refractive index and optical absorption", "method": {"name": "r²SCAN+rVV10 by independent particles, moved to HSE06's gap, without excitons, local fields, phonons or spin–orbit coupling", "program": "dft", "known_error": "In our test on PbTe, whose gap spin–orbit coupling nearly closes, this method falsely made it a solar cell of 28% efficiency."}, "notes": ["Spin–orbit coupling, which is left out, splits a partly filled f shell, and may change the gap and this spectrum markedly.", "The onsets share the error of HSE06's gap. We have no test on such magnets, and in our tests on four magnetic dioxides of actinides HSE06 missed the measured gap by 0.3 eV on average.", "The remaining notes are on the crystal's structure and ground state.", "A partly filled 5f shell has several states in r²SCAN, and a calculation can end in one that is up to 0.1 eV per atom above the lowest, with another gap and another ranking of the magnetic orders.", "The ground state's moments on neptunium are the spins alone, without the orbital moments that spin–orbit coupling brings. The real moments on neptunium, and their order, may be quite different, or they may vanish.", "r²SCAN puts the filled 5f levels of neptunium too high and the empty ones too low, so the real gap may be much wider than r²SCAN's.", "The ground state's two gaps alone don't show whether spin–orbit coupling has inverted the bands.", "With spin–orbit coupling a gap in r²SCAN+rVV10 is usually too narrow, unless the bands are inverted, so it needn't be nearer the real one than the gap without.", "r²SCAN+rVV10 can choose the wrong magnetic order, or give one to a crystal that really has none."], "caution": "Some of these results are doubtful; see the notes after them.", "values": {"refractive_index_at_long_wavelengths": 2.59, "electronic_permittivity": 6.82, "refractive_index_at_589_nm": 1.57, "refractive_index_at_589_nm_by_polarisation": {"along b": 1.22, "along a": 1.24, "perpendicular to the ab plane": 2.24}, "birefringence_at_long_wavelengths": 0.68, "birefringence_at_589_nm": 1.021, "abbe_number": null, "onset_of_direct_absorption_at_1_per_μm_eV": 1.27, "onset_above_band_gap_eV": 0.17, "onset_of_direct_absorption_at_10_per_μm_eV": 1.32, "direct_absorption_at_589_nm_per_μm": 3.8, "efficiency_of_an_ideal_solar_cell_0.5_μm_thick_by_direct_absorption_percent": 26.5}, "structure": {"cell": {"a": 7.114, "b": 12.322, "c": 7.938, "beta": 107.42}, "sites": [["Rb", "2a", 0, 0, 0], ["Rb", "4g", 0, 0.3319, 0], ["In", "2d", 0, 0.5, 0.5], ["Np", "4h", 0, 0.1665, 0.5], ["S", "4i", 0.2442, 0, 0.6938], ["S", "8j", 0.2755, 0.1601, 0.3071]], "relaxed_in": "r²SCAN+rVV10", "starting_structure": "a calculated one from the Alexandria database"}, "ground_state": {"method": "r²SCAN+rVV10", "program": "dft", "energy_above_hull_meV_per_atom": 50, "magnetic_order": "ferromagnetic", "kind_of_order_is_decided_in_this_method": false}, "notes_on_the_results": {"notes": ["Spin–orbit coupling takes much of r²SCAN+rVV10's gap, so this spectrum, which lacks it, may be far from the real one.", "Every transition is moved up by 0.84 eV, which makes the least direct gap 1.27 eV, as in HSE06. The band gap in HSE06 is 1.10 eV, and without phonons nothing is absorbed between the two.", "The transition across r²SCAN+rVV10's least direct gap, at Γ, is allowed: its Kane energy 2|p|²/m is 1.38 eV, as a mean over polarisations. That is summed over the 2 transitions within about 0.03 eV of the lowest.", "Some polarisation reaches 1 per μm at 1.27 eV, and at 2.48 eV all of them do, a spread of 1.21 eV. The first polarisation lies along a and the last perpendicular to the ab plane, 89° apart. In between, the strongest absorption falls back to 0.88 per μm, at 2.24 eV.", "Up to 8 eV, the mean ε₂, smoothed by 0.1 eV, has peaks of 7.3 at 1.5 eV, 1.3 at 3.0 eV, 2.7 at 4.0 eV and 6.0 at 5.6 eV.", "Light of 589 nm lies above the direct gap, so the index there is the real part of a complex one, which we haven't tested and which can change fast with the wavelength. The mean index rises by 0.2941 from 656 to 486 nm, for an Abbe number of 2.0, which doesn't count, since the crystal absorbs at or near those wavelengths.", "The mean indices, the absorption, its onsets and the efficiency are from n and k averaged over the three principal polarisations, whose permittivities are the eigenvalues of the complex tensor. The electronic permittivity is the mean of those eigenvalues in the static limit, and so needn't be the mean index squared. At 589 nm the three polarisations have indices of 1.22, 1.24 and 2.24, and coefficients 4πk/λ of 5.6, 5.5 and 0.37 per μm. The onsets that are given for single polarisations are for linear ones, which needn't be these. Where the polarisations differ much, a real film or powder can be far from their mean, depending on its grains' size and orientation.", "Sunlight (AM1.5G) offers 44.2 mA/cm² above the band gap of 1.10 eV, of which a film 500 nm thick on a mirror, with no reflection at its front, absorbs 35.8 by direct transitions. With only the radiative loss of a perfect absorber with that gap, a film's efficiency would be 26.5%. That is as uncertain as the absorption near the edge.", "The shift exceeds the gap that it corrects, so the strength of the absorption near the edge is uncertain. Where that absorption is strong, the index is uncertain too, even at long wavelengths. In a magnet one shift for all transitions is crude, and those within an ion's own shell, which colour many such crystals, are missing. With Np, spin–orbit coupling could lower the edge by anything from almost nothing to about 1.2 eV, and no value from this spectrum is corrected for that. If p, d or f levels of Np form a band edge, spin–orbit coupling mixes them, which can shrink the spread between polarisations. r²SCAN+rVV10 misplaces the f levels of Np, so the transitions from or to them are unreliable.", "The remaining notes are on the crystal's structure and ground state.", "The magnetic order is undecided, since the lowest states are too close to rank with confidence.", "A run with spin–orbit coupling can settle in several states, so it was started both afresh and from the saved density of a run without the coupling. The start from the density gives the values with the coupling, since it ended 145 meV per Np atom below the fresh start, which had no gap, or one under 0.05 eV. These starts can't rule out a still lower state. Each run that read the density was on the DFT code, and its time includes a repeat of the run that saved it."]}, "run_times": {"this_property": ["HSE06 single point with band energies, 2 runs (12 atoms, 3×3×3 k-mesh, bands at 8 k-points, spin-polarised): 3.8 to 15 min each on 16 vCPUs (AMD EPYC).", "PBEsol+U single point, 2 runs (12 atoms, 8 k-points, spin-polarised): 20 s to 2.8 min each on 4 vCPUs (Intel Xeon).", "PBEsol+U search for the lowest filling of the orbitals (12 atoms, 8 k-points, spin-polarised, light settings): 5.4 min on 4 vCPUs (Intel Xeon).", "r²SCAN+rVV10 single point with independent-particle optics, 2 runs (12 atoms, 192 k-points, spin-polarised): 2.0 min (1 k-point for the optics, 40 empty bands) and 21 min (84 empty bands, k·p interpolation between the k-points) on 16 vCPUs (Intel Xeon).", "Together these used 12 vCPU-hours."]}}